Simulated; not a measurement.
{"material": "amorphous SiO₂/largely crystalline HfO₂ with an oxide layer of 75% Lu and 25% Rb", "family": "dipole layers between amorphous silica and largely crystalline hafnia", "design": {"dopant": "Rb", "codopant": "Lu", "share": 75}, "added_cations_1e14_per_cm2": {"Lu": 5.44, "Rb": 1.81}, "method": "Learned potentials made this structure. NEP89 quenched the two films, and PET-MAD relaxed them, and then, with every mass set to 25 u, melted the middle of the stack at 5000 K, held it at 3200 K for 4.5 ps, cooled it to 1400 K in 9 ps and then to 100 K, and relaxed it. r²SCAN at 500 eV (PAW, Γ point, dipole correction) then relaxed it for up to 12 steps, towards 0.12 eV/Å. Atoms tagged 0 stayed where the potentials put them, and those tagged 2 moved as one body. The undoped stacks' and crystalline oxides' values were calculated beforehand in the DFT code, with the same PAW files. A threshold shift is the vacuum step of a blank, which is the same stack with a layer of HfO₂, less this stack's.", "check_against_measurements": "This method missed its check: for six elements, differences between mean shifts were 0.32 V off, where 0.25 was allowed and predicting no change gives 0.44. That supports a large change's direction, and not its size. The other quantities are unchecked. No measured shift was compared for Lu. No measured shift was compared for Rb.", "limits": "There is no silicon channel, gate metal or fixed charge, and the layer was put at the interface by hand. The potentials have no explicit long-range electrostatics. PET-MAD's energies favour large dipoles more than r²SCAN's do, so it probably exaggerates differences between layers. The slab's free faces can set its gap. The melt's height is fixed by an assumed volume for each oxide, which the added thickness mostly repeats.", "note": "This is one small glass. Its step scatters from glass to glass by 0.6 to 1.2 V, depending on the layer, so only the mean of many is a prediction. A state's shares are as the DFT code divides it among the atoms, and another division would give other shares.", "zero_of_the_shifts": "The blank only adds HfO₂ to HfO₂, which should shift nothing, yet its vacuum step lies 0.26 ± 0.05 V from that of the stack with no layer, for an unknown cause. So the zero of these shifts is unsure by about that much, and those from the blank were mostly more negative than the measured ones.", "threshold_shift_of_all_cells_V": {"mean": -0.663, "standard_error": 0.092, "cells": 127, "mean_from_the_stack_with_no_layer": -0.401}, "r2SCAN": {"vacuum_step_hafnia_less_silica_eV": 0.793, "slab_gap_eV": 3.237, "highest_filled_state_shares": {"Si": 0.0, "O": 0.95, "Hf": 0.04, "Rb": 0.0, "Lu": 0.0}, "lowest_empty_state_shares": {"Si": 0.31, "O": 0.66, "Hf": 0.0, "Rb": 0.02, "Lu": 0.01}, "threshold_shift_V": -2.041, "largest_force_left_eV_per_angstrom": 0.1, "dopants": {"Lu": {"effective_coordination_number": 5.23, "oxygen_bond_angstrom": 2.22, "share_of_its_oxygens_on_Si": 0.48, "share_of_its_oxygens_on_Hf": 0.6}, "Rb": {"effective_coordination_number": 7.04, "oxygen_bond_angstrom": 2.924, "share_of_its_oxygens_on_Si": 0.93, "share_of_its_oxygens_on_Hf": 0.13}}, "Si_O_Si_bridges": 42, "oxygens_on_one_Si": 13, "O_O_bonds": 0}, "structure_from_the_learned_potentials": {"cell_angstrom": [10.5, 10.5, 29.0], "elements": "Si O O O O O O Si O Si O O Si O Si Si O O O O O O O Si O Si Si Si O Si O O Si O Si O O O Si Si O O O O O O Si Si O O O O O O Si Si O O O O O Si Si O O O O Si O Si O Si Hf O O Hf O O Hf Hf Hf O O Hf O O Hf O O O O O O Hf Hf O O Hf O O O O O O O O Hf O O Hf O O Hf Hf O O Hf O O O O O O Hf O Hf O O O Hf O O O Hf Hf Hf Hf O O O O O Hf Hf O O O Rb O O O O Lu O Lu O Lu O Lu Lu Lu Rb", "tags": "111010101010111010011001010101100011111010010110000111001101001101000001211112221112221121212212111211121112221221221211222121111212212121212222111111111111111111", "positions_angstrom": [[9.711, 5.363, 13.199], [1.919, 10.47, 11.133], [2.19, 1.359, 15.229], [4.388, 4.452, 6.07], [3.13, 8.001, 11.526], [7.135, 4.186, 6.003], [10.381, 5.709, 14.593], [8.097, 5.47, 6.379], [8.08, 3.777, 10.089], [2.338, 1.19, 5.815], [6.392, 1.604, 9.769], [5.652, 2.505, 7.448], [5.601, 6.28, 9.041], [6.959, 6.334, 9.933], [5.657, 2.704, 16.375], [0.326, 8.301, 8.44], [8.378, 8.942, 11.591], [5.387, 7.601, 8.048], [7.51, 8.94, 6.981], [7.038, 10.32, 13.192], [5.308, 6.582, 12.473], [2.685, 3.723, 7.782], [7.8, 0.941, 7.572], [1.908, 4.133, 12.633], [9.202, 10.196, 5.426], [7.281, 2.541, 10.851], [0.176, 9.542, 5.757], [1.407, 2.77, 15.258], [9.549, 5.746, 5.678], [1.985, 1.569, 10.736], [9.004, 6.78, 12.581], [5.148, 8.707, 5.786], [6.307, 1.23, 8.219], [0.181, 9.492, 7.371], [1.799, 8.793, 10.926], [6.892, 2.643, 17.459], [9.622, 8.367, 9.488], [2.971, 5.27, 12.066], [8.226, 5.323, 9.569], [5.132, 10.328, 6.042], [8.283, 1.354, 11.388], [1.743, 5.409, 5.842], [5.978, 4.854, 8.284], [0.414, 4.678, 12.265], [0.517, 6.892, 7.649], [3.292, 1.778, 9.696], [3.95, 6.531, 11.604], [0.481, 6.482, 6.075], [0.49, 7.967, 5.29], [2.345, 2.781, 5.357], [3.814, 0.568, 5.497], [4.302, 6.199, 10.013], [1.718, 8.496, 9.319], [8.48, 4.32, 13.513], [2.765, 4.144, 6.212], [6.256, 7.944, 6.717], [9.414, 6.119, 10.326], [6.374, 3.472, 15.136], [8.501, 5.274, 7.954], [6.286, 3.188, 11.921], [6.557, 0.323, 5.38], [7.849, 10.387, 6.31], [8.408, 0.007, 12.322], [0.509, 8.101, 11.604], [1.267, 0.123, 5.185], [0.993, 2.281, 9.585], [5.297, 0.058, 7.668], [2.272, 2.344, 8.528], [1.971, 1.234, 7.398], [5.749, 4.013, 6.894], [7.004, 6.656, 6.099], [9.466, 7.698, 11.084], [10.073, 2.233, 23.38], [4.398, 0.442, 18.963], [6.358, 5.995, 18.095], [1.561, 5.682, 19.604], [2.182, 1.852, 18.184], [3.675, 3.982, 23.806], [2.232, 7.481, 22.285], [4.823, 5.73, 23.373], [3.501, 2.186, 19.691], [0.782, 9.436, 19.134], [3.647, 5.445, 18.712], [10.071, 5.732, 23.388], [6.073, 5.731, 21.788], [6.115, 0.48, 23.754], [7.425, 2.355, 19.369], [2.27, 3.844, 20.183], [8.923, 7.484, 23.815], [2.811, 9.185, 17.483], [8.926, 0.489, 23.814], [2.236, 0.574, 20.268], [8.924, 3.981, 23.81], [4.822, 9.228, 23.378], [3.02, 9.26, 19.509], [0.822, 9.226, 21.803], [5.562, 8.772, 14.828], [8.516, 6.016, 18.686], [8.326, 8.96, 15.007], [0.866, 3.984, 23.753], [8.265, 1.035, 15.679], [0.233, 0.192, 17.049], [10.173, 5.346, 19.391], [3.35, 9.229, 21.991], [1.572, 6.466, 17.603], [4.102, 6.0, 15.637], [0.502, 0.92, 18.864], [8.602, 2.234, 21.991], [0.866, 0.482, 23.753], [7.488, 7.483, 22.281], [10.367, 2.341, 14.966], [3.674, 7.48, 23.805], [10.073, 9.232, 23.39], [5.435, 5.318, 19.673], [8.601, 9.235, 22.004], [3.347, 5.731, 21.989], [6.768, 10.147, 15.664], [0.829, 2.231, 21.797], [7.193, 0.455, 20.071], [7.471, 4.306, 20.015], [0.821, 5.735, 21.801], [3.353, 2.23, 21.996], [6.116, 3.987, 23.753], [0.818, 8.416, 17.401], [3.675, 0.479, 23.809], [2.978, 5.029, 16.845], [8.665, 5.114, 16.888], [9.422, 7.577, 17.722], [2.15, 3.803, 14.165], [7.489, 0.484, 22.286], [2.209, 7.474, 20.193], [8.6, 5.734, 22.0], [6.114, 7.477, 23.749], [6.425, 9.114, 19.48], [7.486, 3.984, 22.281], [9.947, 0.045, 15.147], [4.821, 2.231, 23.385], [5.332, 1.134, 15.954], [6.075, 2.237, 21.803], [7.507, 7.51, 20.035], [0.865, 7.483, 23.763], [6.076, 9.227, 21.796], [2.237, 3.98, 22.28], [2.238, 0.48, 22.282], [2.118, 2.648, 11.916], [7.077, 6.471, 14.813], [6.55, 9.134, 17.416], [4.844, 0.178, 11.678], [9.784, 0.105, 13.135], [4.235, 3.27, 16.859], [5.151, 3.335, 19.568], [1.462, 3.759, 16.532], [5.665, 7.148, 16.309], [0.296, 8.639, 15.505], [6.985, 8.059, 13.351], [9.308, 1.977, 18.98], [8.589, 3.341, 15.695], [4.728, 8.166, 19.543], [6.385, 4.704, 13.439], [3.352, 0.673, 16.804], [9.152, 6.991, 15.658], [1.379, 5.304, 9.666]]}, "structure_after_r2SCAN": {"cell_angstrom": [10.5, 10.5, 29.0], "elements": "Si O O O O O O Si O Si O O Si O Si Si O O O O O O O Si O Si Si Si O Si O O Si O Si O O O Si Si O O O O O O Si Si O O O O O O Si Si O O O O O Si Si O O O O Si O Si O Si Hf O O Hf O O Hf Hf Hf O O Hf O O Hf O O O O O O Hf Hf O O Hf O O O O O O O O Hf O O Hf O O Hf Hf O O Hf O O O O O O Hf O Hf O O O Hf O O O Hf Hf Hf Hf O O O O O Hf Hf O O O Rb O O O O Lu O Lu O Lu O Lu Lu Lu Rb", "tags": "111010101010111010011001010101100011111010010110000111001101001101000001211112221112221121212212111211121112221221221211222121111212212121212222111111111111111111", "positions_angstrom": [[9.877, 5.37, 13.149], [2.016, 10.466, 11.126], [2.606, 1.433, 15.137], [4.388, 4.452, 6.07], [3.192, 7.992, 11.502], [7.135, 4.186, 6.003], [10.632, 5.787, 14.474], [8.097, 5.47, 6.379], [8.107, 3.792, 10.082], [2.338, 1.19, 5.815], [6.414, 1.643, 9.759], [5.652, 2.505, 7.448], [5.652, 6.287, 9.042], [7.026, 6.358, 9.9], [5.917, 2.712, 16.388], [0.326, 8.301, 8.44], [8.477, 8.96, 11.615], [5.387, 7.601, 8.048], [7.51, 8.94, 6.981], [7.151, 10.39, 13.197], [5.405, 6.643, 12.478], [2.685, 3.723, 7.782], [7.8, 0.941, 7.572], [2.041, 4.138, 12.589], [9.202, 10.196, 5.426], [7.315, 2.545, 10.848], [0.176, 9.542, 5.757], [1.693, 2.766, 15.219], [9.549, 5.746, 5.678], [2.091, 1.554, 10.72], [9.102, 6.752, 12.53], [5.148, 8.707, 5.786], [6.307, 1.23, 8.219], [0.181, 9.492, 7.371], [1.886, 8.8, 10.902], [7.169, 2.654, 17.438], [9.632, 8.377, 9.49], [3.086, 5.286, 12.034], [8.284, 5.33, 9.574], [5.132, 10.328, 6.042], [8.355, 1.376, 11.342], [1.743, 5.409, 5.842], [5.978, 4.854, 8.284], [0.541, 4.643, 12.193], [0.517, 6.892, 7.649], [3.347, 1.786, 9.636], [4.047, 6.566, 11.614], [0.481, 6.482, 6.075], [0.49, 7.967, 5.29], [2.345, 2.781, 5.357], [3.814, 0.568, 5.497], [4.378, 6.212, 10.027], [1.736, 8.506, 9.291], [8.674, 4.33, 13.539], [2.765, 4.144, 6.212], [6.256, 7.944, 6.717], [9.5, 6.118, 10.282], [6.594, 3.462, 15.115], [8.501, 5.274, 7.954], [6.395, 3.226, 11.973], [6.557, 0.323, 5.38], [7.849, 10.387, 6.31], [8.504, 0.049, 12.3], [0.589, 8.108, 11.573], [1.267, 0.123, 5.185], [1.034, 2.265, 9.615], [5.297, 0.058, 7.668], [2.272, 2.344, 8.528], [1.971, 1.234, 7.398], [5.749, 4.013, 6.894], [7.004, 6.656, 6.099], [9.537, 7.704, 11.086], [10.412, 2.246, 23.324], [4.681, 0.484, 18.867], [6.663, 6.01, 18.059], [1.86, 5.697, 19.566], [2.436, 1.867, 18.136], [4.014, 3.994, 23.751], [2.572, 7.493, 22.229], [5.163, 5.743, 23.317], [3.785, 2.213, 19.641], [1.064, 9.436, 19.06], [3.96, 5.471, 18.657], [10.41, 5.745, 23.333], [6.412, 5.744, 21.732], [6.454, 0.492, 23.698], [7.705, 2.363, 19.357], [2.601, 3.871, 20.126], [9.262, 7.496, 23.759], [3.111, 9.157, 17.433], [9.266, 0.502, 23.759], [2.541, 0.576, 20.204], [9.263, 3.994, 23.754], [5.161, 9.24, 23.323], [3.312, 9.253, 19.466], [1.162, 9.238, 21.747], [5.744, 8.847, 14.908], [8.826, 6.004, 18.635], [8.541, 8.996, 14.957], [1.205, 3.996, 23.697], [8.526, 1.037, 15.701], [0.557, 0.206, 16.949], [10.49, 5.309, 19.305], [3.69, 9.242, 21.935], [1.874, 6.488, 17.546], [4.398, 5.945, 15.582], [0.779, 0.918, 18.793], [8.941, 2.246, 21.935], [1.206, 0.495, 23.697], [7.827, 7.495, 22.226], [10.666, 2.296, 14.929], [4.014, 7.493, 23.75], [10.413, 9.244, 23.334], [5.746, 5.325, 19.639], [8.94, 9.247, 21.948], [3.686, 5.743, 21.934], [7.04, 10.152, 15.738], [1.169, 2.244, 21.742], [7.514, 0.458, 20.029], [7.795, 4.329, 19.949], [1.16, 5.748, 21.746], [3.693, 2.242, 21.941], [6.455, 4.0, 23.698], [1.091, 8.426, 17.325], [4.015, 0.491, 23.754], [3.246, 5.037, 16.817], [8.931, 5.12, 16.81], [9.715, 7.568, 17.654], [2.368, 3.823, 14.101], [7.828, 0.496, 22.231], [2.525, 7.486, 20.138], [8.939, 5.746, 21.944], [6.454, 7.49, 23.693], [6.754, 9.11, 19.501], [7.825, 3.996, 22.226], [10.157, 0.023, 15.085], [5.161, 2.243, 23.33], [5.591, 1.15, 15.928], [6.415, 2.25, 21.747], [7.838, 7.503, 19.99], [1.204, 7.495, 23.707], [6.415, 9.239, 21.74], [2.576, 3.993, 22.225], [2.577, 0.492, 22.226], [2.272, 2.64, 11.89], [7.251, 6.536, 14.79], [6.879, 9.131, 17.44], [4.639, 1.147, 13.105], [9.904, 0.167, 13.077], [4.499, 3.27, 16.879], [5.46, 3.346, 19.548], [1.733, 3.762, 16.482], [5.867, 7.173, 16.353], [0.53, 8.638, 15.424], [7.048, 8.145, 13.336], [9.574, 1.968, 18.886], [8.854, 3.311, 15.678], [5.039, 8.195, 19.491], [6.574, 4.794, 13.508], [3.621, 0.661, 16.819], [9.374, 7.011, 15.592], [1.514, 5.387, 9.67]]}, "run_times": ["melt and quench of 2 cells with the learned potential PET-MAD, 64 runs (162 atoms): 2,003 to 5,338 s each on 4 vCPUs (AMD EPYC, Intel Xeon).", "r²SCAN relaxation, 128 runs (162 atoms): 145 to 901 s each on 16 vCPUs (AMD EPYC, Intel Xeon).", "HSE06 single point, 4 runs (162 atoms): 586 to 920 s each on 16 vCPUs (AMD EPYC, Intel Xeon)."]}